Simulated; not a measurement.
{"formula": "BaYMn4P4", "space_group": "P4/mmm", "property": "band gap", "method": {"name": "HSE06, without phonons or spin–orbit coupling", "program": "dft", "known_error": "In our tests HSE06 closed several narrow gaps, of up to 0.3 eV, and an optical one of 0.75 eV. A zero can also be false where the real crystal has a lower symmetry."}, "notes": ["The run keeps the crystal's symmetry, so it could miss a gap that needs orbitals or charges to order.", "The remaining notes are on the crystal's structure and ground state.", "r²SCAN can give a metal moments that are too large, or that the real one lacks, and can choose the wrong order.", "r²SCAN's large moments on Mn made several metals' volumes over 5% too large in our tests."], "values": {"band_gap_eV": 0.0}, "structure": {"cell": {"a": 3.927, "c": 11.929}, "sites": [["Ba", "1a", 0, 0, 0], ["Y", "1d", 0.5, 0.5, 0.5], ["Mn", "4i", 0, 0.5, 0.276], ["P", "2g", 0, 0, 0.3893], ["P", "2h", 0.5, 0.5, 0.1613]], "relaxed_in": "r²SCAN", "starting_structure": "a calculated one, made by putting other elements into a structure from the Materials Project or the Crystallography Open Database and relaxing it with the learned potential PET-OMat"}, "ground_state": {"method": "r²SCAN", "program": "dft", "energy_above_hull_meV_per_atom": 97, "band_gap_eV": 0.0, "magnetic_order": "antiferromagnetic"}, "run_times": {"this_property": ["HSE06 single point with band energies (20 atoms, 50 k-points, bands at 10 k-points, spin-polarised): 3.1 min on 16 vCPUs (Intel Xeon).", "HSE06 single point (20 atoms, 50 k-points, spin-polarised): 91 s on 16 vCPUs (Intel Xeon).", "Together these used 75 vCPU-minutes."]}}